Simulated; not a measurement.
{"series": "Binding of Cl⁻, to give Ga(III) with n × chloride, at a net charge of +3 − n", "what_changes": "the number of ligands, n", "about": "These values are gathered from the members' own records, and the series may have further members that aren't given here. A pair of members is compared in the methods that have both. The methods disagree on it if two put it in opposite orders, each by more than any stated margin, and it's otherwise too close to tell if one is within that margin. Signs are counted likewise. A percentage is null where the mean size is within the margin. Agreement between methods doesn't show that they're right.", "quantities": [{"quantity": "log₁₀ K of binding, with 12 outer waters", "methods_and_checks": ["Single points in def2-TZVPD and SMD water, with any CCSD(T) in a local approximation (DLPNO) and near its basis limit, on B3LYP-D4's structures and vibrations of the lowest forms that a learned potential proposed, at 25 °C. Any CCSD(T) has ωB97M-V's outer waters. All methods share their arrangements, which scatter by about 6 kJ/mol a solute, so small differences between members may be chance. Against 553 binding constants that were measured, or follow from measured constants, ωB97M-V's values with 12 outer waters were 2.5 powers of ten off on average (50% of their mean size), with a mean error of +1.8. The other methods' average misses were: PBE0-D3(BJ) 3.3, r²SCAN-D4 2.9, CCSD(T) 2.5 (on 131). Between like-charged cases that differ only in the ion or the ligand, the 2741 changes were off by 67% of their measured mean size, and 92% of the 1754 of a power of ten or more had the right sign. Within one oxidation state, the 2708 changes were off by 67% of their measured mean size, and 92% of the 1736 of a power of ten or more had the right sign. The check of ωB97M-V, whose marks were 2 powers of ten, 50% and 85%, was missed."], "members": [{"member": "n = 1", "note": "[Ga(H₂O)₆]³⁺ + Cl⁻ ⇌ [GaCl(H₂O)₅]²⁺ + H₂O.", "ωB97M-V": -3.6, "PBE0-D3(BJ)": -3.3, "r²SCAN-D4": -4.1, "CCSD(T)": -1.7}, {"member": "n = 2", "note": "[GaCl(H₂O)₅]²⁺ + Cl⁻ ⇌ [GaCl₂(H₂O)₄]⁺ + H₂O.", "ωB97M-V": 0.3, "PBE0-D3(BJ)": -0.3, "r²SCAN-D4": -0.6, "CCSD(T)": 1.3}, {"member": "n = 3", "note": "[GaCl₂(H₂O)₄]⁺ + Cl⁻ ⇌ [GaCl₃(H₂O)] + 3 H₂O.", "ωB97M-V": -3.1, "PBE0-D3(BJ)": 2.3, "r²SCAN-D4": -2.3, "CCSD(T)": 1.8}, {"member": "n = 4", "note": "[GaCl₃(H₂O)] + Cl⁻ ⇌ [GaCl₄]⁻ + H₂O.", "ωB97M-V": -3.0, "PBE0-D3(BJ)": -4.1, "r²SCAN-D4": -5.3, "CCSD(T)": -2.0}, {"member": "n = 5", "note": "[GaCl₄]⁻ + Cl⁻ ⇌ [GaCl₅]²⁻. Its record lists a doubt.", "ωB97M-V": -5.4, "PBE0-D3(BJ)": -6.8, "r²SCAN-D4": -6.2, "CCSD(T)": -7.1}, {"member": "n = 6", "note": "[GaCl₅]²⁻ + Cl⁻ ⇌ [GaCl₆]³⁻. Its record lists a doubt.", "ωB97M-V": -9.3, "PBE0-D3(BJ)": -10.2, "r²SCAN-D4": -9.6}], "agreement": {"margin": 0.5, "all methods": {"on_each_member's_sign": {"agree": 4, "disagree": 2}, "on_each_pair's_order": {"agree": 11, "disagree": 2, "too_close_to_tell": 2}}, "PBE0-D3(BJ) against ωB97M-V": {"on_each_member's_sign": {"agree": 4, "disagree": 1, "too_close_to_tell": 1}, "on_each_pair's_order": {"agree": 11, "disagree": 2, "too_close_to_tell": 2}, "mean_difference": 0.283, "mean_absolute_difference_as_percent_of_the_mean_size": 39.3, "mean_absolute_difference_in_changes_between_members_as_percent_of_their_mean_size": 69.1}, "r²SCAN-D4 against ωB97M-V": {"on_each_member's_sign": {"agree": 5, "disagree": 0, "too_close_to_tell": 1}, "on_each_pair's_order": {"agree": 12, "disagree": 1, "too_close_to_tell": 2}, "mean_difference": -0.667, "mean_absolute_difference_as_percent_of_the_mean_size": 22.7, "mean_absolute_difference_in_changes_between_members_as_percent_of_their_mean_size": 31.6}, "CCSD(T) against ωB97M-V": {"on_each_member's_sign": {"agree": 3, "disagree": 1, "too_close_to_tell": 1}, "on_each_pair's_order": {"agree": 6, "disagree": 0, "too_close_to_tell": 4}, "mean_difference": 1.42, "mean_absolute_difference_as_percent_of_the_mean_size": 68.2, "mean_absolute_difference_in_changes_between_members_as_percent_of_their_mean_size": 117.5}}}, {"quantity": "log₁₀ K of binding, with no outer waters", "methods_and_checks": ["Single points in def2-TZVPD and SMD water, with any CCSD(T) in a local approximation (DLPNO) and near its basis limit, on B3LYP-D4's structures and vibrations of the lowest forms that a learned potential proposed, at 25 °C. Each species' form was chosen by ωB97M-V, allowing for outer waters, and so needn't be its lowest without them, or in another method. Against 553 binding constants that were measured, or follow from measured constants, ωB97M-V's values with no outer waters were 9.3 powers of ten off on average (185% of their mean size), with a mean error of +9.3. The other methods' average misses were: PBE0-D3(BJ) 10.0, r²SCAN-D4 10.1, LC-ωPBE-D3(BJ) 10.4, CCSD(T) 9.1 (on 188). Between like-charged cases that differ only in the ion or the ligand, the 2741 changes were off by 121% of their measured mean size, and 93% of the 1754 of a power of ten or more had the right sign. Within one oxidation state, the 2708 changes were off by 120% of their measured mean size, and 93% of the 1736 of a power of ten or more had the right sign. The check of ωB97M-V, whose marks were 2 powers of ten, 50% and 85%, was missed."], "members": [{"member": "n = 1", "note": "[Ga(H₂O)₆]³⁺ + Cl⁻ ⇌ [GaCl(H₂O)₅]²⁺ + H₂O.", "ωB97M-V": 11.7, "PBE0-D3(BJ)": 12.4, "r²SCAN-D4": 12.0, "LC-ωPBE-D3(BJ)": 12.3, "CCSD(T)": 13.5}, {"member": "n = 2", "note": "[GaCl(H₂O)₅]²⁺ + Cl⁻ ⇌ [GaCl₂(H₂O)₄]⁺ + H₂O.", "ωB97M-V": 11.2, "PBE0-D3(BJ)": 12.0, "r²SCAN-D4": 11.6, "LC-ωPBE-D3(BJ)": 11.9, "CCSD(T)": 12.3}, {"member": "n = 3", "note": "[GaCl₂(H₂O)₄]⁺ + Cl⁻ ⇌ [GaCl₃(H₂O)] + 3 H₂O.", "ωB97M-V": 10.3, "PBE0-D3(BJ)": 12.6, "r²SCAN-D4": 9.9, "LC-ωPBE-D3(BJ)": 12.9, "CCSD(T)": 15.2}, {"member": "n = 4", "note": "[GaCl₃(H₂O)] + Cl⁻ ⇌ [GaCl₄]⁻ + H₂O.", "ωB97M-V": 12.4, "PBE0-D3(BJ)": 13.2, "r²SCAN-D4": 12.8, "LC-ωPBE-D3(BJ)": 13.2, "CCSD(T)": 13.4}, {"member": "n = 5", "note": "[GaCl₄]⁻ + Cl⁻ ⇌ [GaCl₅]²⁻. Its record lists a doubt.", "ωB97M-V": -7.3, "PBE0-D3(BJ)": -7.7, "r²SCAN-D4": -7.3, "LC-ωPBE-D3(BJ)": -8.9, "CCSD(T)": -9.0}, {"member": "n = 6", "note": "[GaCl₅]²⁻ + Cl⁻ ⇌ [GaCl₆]³⁻. Its record lists a doubt.", "ωB97M-V": -9.4, "PBE0-D3(BJ)": -10.4, "r²SCAN-D4": -9.5, "LC-ωPBE-D3(BJ)": -11.3}], "agreement": {"margin": 0.5, "all methods": {"on_each_member's_sign": {"agree": 6, "disagree": 0}, "on_each_pair's_order": {"agree": 10, "disagree": 3, "too_close_to_tell": 2}}, "PBE0-D3(BJ) against ωB97M-V": {"on_each_member's_sign": {"agree": 6, "disagree": 0}, "on_each_pair's_order": {"agree": 12, "disagree": 1, "too_close_to_tell": 2}, "mean_difference": 0.533, "mean_absolute_difference_as_percent_of_the_mean_size": 9.6, "mean_absolute_difference_in_changes_between_members_as_percent_of_their_mean_size": 12.1}, "r²SCAN-D4 against ωB97M-V": {"on_each_member's_sign": {"agree": 6, "disagree": 0}, "on_each_pair's_order": {"agree": 14, "disagree": 0, "too_close_to_tell": 1}, "mean_difference": 0.1, "mean_absolute_difference_as_percent_of_the_mean_size": 2.6, "mean_absolute_difference_in_changes_between_members_as_percent_of_their_mean_size": 3.5}, "LC-ωPBE-D3(BJ) against ωB97M-V": {"on_each_member's_sign": {"agree": 6, "disagree": 0}, "on_each_pair's_order": {"agree": 11, "disagree": 2, "too_close_to_tell": 2}, "mean_difference": 0.2, "mean_absolute_difference_as_percent_of_the_mean_size": 13.2, "mean_absolute_difference_in_changes_between_members_as_percent_of_their_mean_size": 17.9}, "CCSD(T) against ωB97M-V": {"on_each_member's_sign": {"agree": 5, "disagree": 0}, "on_each_pair's_order": {"agree": 5, "disagree": 3, "too_close_to_tell": 2}, "mean_difference": 1.42, "mean_absolute_difference_as_percent_of_the_mean_size": 19.8, "mean_absolute_difference_in_changes_between_members_as_percent_of_their_mean_size": 34.3}}}, {"quantity": "the product's shortest bond from the centre to that ligand, in Å", "methods_and_checks": ["B3LYP-D4 in C-PCM water, with no outer waters. Each species' form was chosen by ωB97M-V, allowing for outer waters, and so needn't be its lowest without them, or in another method."], "members": [{"member": "n = 1", "note": "In [GaCl(H₂O)₅]²⁺.", "B3LYP-D4": 2.242}, {"member": "n = 2", "note": "In [GaCl₂(H₂O)₄]⁺.", "B3LYP-D4": 2.271}, {"member": "n = 3", "note": "In [GaCl₃(H₂O)].", "B3LYP-D4": 2.186}, {"member": "n = 4", "note": "In [GaCl₄]⁻.", "B3LYP-D4": 2.219}, {"member": "n = 5", "note": "In [GaCl₅]²⁻.", "B3LYP-D4": 2.284}, {"member": "n = 6", "note": "In [GaCl₆]³⁻.", "B3LYP-D4": 2.441}]}]}